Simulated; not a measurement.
{"formula": "TbTl", "space_group": "Pm-3m", "property": "relaxed structure and formation energy", "method": {"name": "r²SCAN", "program": "our DFT code", "known_error": "On compounds of trivalent lanthanides with 4f in the core in our tests, it missed measured volumes by 1.5% and five formation enthalpies by 0.1 eV per atom on average. Its competing phases and elements may have used one too. Put on one zero, their energies agreed within 0.13 meV per atom in nine of ten, but about one magnetic run in fifty ended in another state."}, "notes": ["A learned potential took the relaxation's first steps, and DFT finished it. No distortion of lower symmetry was looked for, except any that an order of spins or orbitals brings, so the crystal may be unstable against one.", "The values with spin–orbit coupling rest on a further run, with no atom moved. All the others leave it out. In our tests on six compounds, our DFT code and VASP differed by 0.01 eV per atom on average in the coupling's effect on the formation energy. The coupling's change in the states at the Fermi level is from a coarse mesh of k-points, which in our tests left it up to 0.06 per eV per atom off.", "The hull is built from a list of measured and predicted phases of these elements, in the same method. Most of those were relaxed by a learned potential and then loosely by DFT, which in a few left the potential's cell as it was.", "The states at the Fermi level are averaged over about 0.1 eV.", "A real form can lie above another if it is made at high pressure or temperature. DFT can also misrank two forms, as r²SCAN puts rutile above anatase, and hcp Co above bcc.", "Tb is calculated as trivalent, with its 4f electrons held in the core, so their moment and levels are left out. Its PAW file is pslibrary's, regenerated with an added f projector that was set by agreement with VASP.", "Its values with spin–orbit coupling are our DFT code's without it, plus the changes that VASP finds in r²SCAN, since our DFT code can't add it with our PAW files that hold 4f electrons in the core."], "values": {"formation_energy_eV_per_atom": -0.462, "energy_above_hull_meV_per_atom": 13, "band_gap_eV": 0.0, "states_at_fermi_level_per_eV_per_atom": 0.68, "unenhanced_sommerfeld_coefficient_mJ_per_K2_per_mol_of_atoms": 1.6, "density_g_per_cm3": 11.17, "volume_Å3_per_atom": 27.01, "magnetic_order_without_4f_moments": "none", "formation_energy_with_spin_orbit_eV_per_atom": -0.505, "band_gap_with_spin_orbit_eV": 0.0, "states_at_fermi_level_with_spin_orbit_per_eV_per_atom": 0.67, "dimensions_of_bonding": 3, "is_polar": false, "nearest_neighbours_Å": {"Tb–Tl": 3.27}, "neighbours": {"Tb": "8 Tl at 3.27 Å and 6 Tb at 3.78 Å", "Tl": "8 Tb at 3.27 Å and 6 Tl at 3.78 Å"}, "lowest_mixture_of_other_formulas": [{"formula": "Tb3Tl2", "space_group": "I4/mcm", "share_of_atoms": 0.556, "formation_energy_eV_per_atom": -0.487, "structure_is_by_analogy": true}, {"formula": "Tb3Tl5", "space_group": "Pnma", "share_of_atoms": 0.444, "formation_energy_eV_per_atom": -0.427, "structure_is_by_analogy": true}], "energy_above_that_mixture_meV_per_atom": -2}, "measured": ["Measured at an unlisted temperature: a = 3.760 Å (Iandelli and Palenzona, Journal of the Less-Common Metals 9, 1, 1965; COD 1527558). The relaxed volume is 1.6% larger.", "Measured: volume 26.58 Å³/atom (diffraction)."], "structure": {"cell": {"a": 3.78}, "sites": [["Tb", "1a", 0, 0, 0], ["Tl", "1b", 0.5, 0.5, 0.5]], "relaxed_in": "r²SCAN", "before_relaxation": {"source": "a measured one from the Crystallography Open Database", "space_group": "Pm-3m", "cell": {"a": 3.76}, "sites": [["Tb", "1a", 0, 0, 0], ["Tl", "1b", 0.5, 0.5, 0.5]]}}, "notes_on_the_results": {"notes": ["The formation energy is relative to hcp Tb (with weak ferromagnetic 5d moments in r²SCAN; another order or stacking of that metal may lie slightly lower) and hcp Tl.", "The crystal lies 13 meV per atom above another structure of this formula, one built by analogy with a form of TbGa, in space group Cmcm. That structure has a formation energy of −0.476 eV per atom and 28.5 Å³ per atom, and is listed with 4 atoms in its primitive cell. On its own mesh of k-points, that structure's gap is zero in r²SCAN.", "The relaxed crystal is itself among the listed phases, one from the Materials Project, and the Materials Project or the COD lists a sample in its space group.", "Formation energies here have false steps from one lanthanide to the next. The energy above the hull mostly cancels these steps. These calculations overstate the lanthanides' contraction. In our r²SCAN tests against measured cells, insulators' volumes were typically 2% too large with Pr or Nd and 1 to 2% too small with Dy to Tm, against 0.5% too large with Y, La or Lu.", "No lower state came from starting with parallel or opposed spins. The first, coarse run had moments, which died in the relaxation.", "In r²SCAN the crystal came out without moments, but a metal with much Tb can have a lower state with weak 5d moments, as the element has. Its formation energy, and any height above the hull, would then be slightly too high."]}, "run_times": {"relaxation_and_ground_state": ["The learned potential PET-OMat, first guess at the structure, which DFT may not use (2 atoms): 10 s on 4 vCPUs (Intel Xeon).", "Our DFT code, r²SCAN single point, 9 runs: from 4 s (2 atoms, 1,024 k-points, light settings) to 12 s (4 atoms, 512 k-points, spin-polarised, light settings) on 4 vCPUs (AMD EPYC), summing to 67 s.", "Our DFT code, r²SCAN relaxation, 3 runs (2 atoms, 4 steps): from 10 s (4,000 k-points) to 20 s (13×13×13 k-mesh, spin-polarised) on 4 vCPUs (AMD EPYC), summing to 48 s.", "Our DFT code, r²SCAN single point with band energies (2 atoms, 864 k-points, bands at 140 k-points): 7 s on 4 vCPUs (AMD EPYC)."]}}